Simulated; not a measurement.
{"formula": "Co3TeO8", "space_group": "C2/m", "property": "Bader charges", "method": {"name": "r²SCAN+U+rVV10 (U = 2.3 eV on Co), with Bader's analysis of the density", "program": "our DFT code", "known_error": "In our tests on over 100 crystals, our DFT code's and VASP's mean charges of an element differed by 0.01 e in the median, and by about 0.3 e at most, in perchlorates, where our DFT code's match a calculation with all the electrons."}, "notes": ["Sites are numbered by element in the order of the structure's list, and are given only where an element's atoms differ by 0.05 e or more.", "A Bader charge is not an oxidation state: in a salt it's usually smaller, and in an alloy it also counts how the atoms share the space.", "Our own script averages the atoms' charges, and gives any maximum of the density on a bond between two like atoms of a non-metal or metalloid to those atoms.", "The values leave out spin–orbit coupling.", "The remaining notes are on the crystal's structure and ground state.", "In our tests on oxides, the gap in r²SCAN with a U missed measured ones by 0.5 eV on average, and was about as often too wide as too narrow.", "r²SCAN+U+rVV10 can choose the wrong magnetic order, or give one to a crystal that really has none."], "values": {"mean_charges_e": {"Co": 1.56, "Te": 3.31, "O": -1.0}, "charges_of_unlike_sites_e": {"Co1": 1.64, "Co2": 1.52, "O1": -0.9, "O2": -1.05, "O3": -1.02}, "mean_basin_volumes_Å3": {"Co": 7.2, "Te": 8.9, "O": 12.0}}, "structure": {"cell": {"a": 9.924, "b": 5.778, "c": 5.553, "beta": 127.29}, "sites": [["Co", "2a", 0, 0, 0], ["Co", "4e", 0.25, 0.25, 0], ["Te", "2b", 0, 0.5, 0], ["O", "4i", 0.2303, 0, 0.199], ["O", "4i", 0.2575, 0, 0.7799], ["O", "8j", 0.0085, 0.2459, 0.7781]], "relaxed_in": "r²SCAN+U+rVV10 (U = 2.3 eV on Co)", "starting_structure": "a calculated one from the Materials Project"}, "ground_state": {"method": "r²SCAN+U+rVV10", "program": "our DFT code", "energy_above_hull_meV_per_atom": 141, "magnetic_order": "antiferromagnetic"}, "notes_on_the_results": {"notes": ["The remaining notes are on the crystal's structure and ground state.", "The crystal's structure is within 0.1 Å of space group R-3m.", "Another structure of this formula, one from the Materials Project in space group P6_3mc, lies 45 meV per atom below the crystal."]}, "run_times": {"this_property": ["Our DFT code, r²SCAN+U+rVV10 single point with Bader charges (24 atoms, 192 k-points, spin-polarised): 3.1 min on 16 vCPUs (Intel Xeon)."]}}